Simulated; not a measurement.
{"formula": "CeNiSn", "space_group": "Pnma", "property": "surface energy and work function", "of": {"face": "(1 0 1)", "termination": "Ce, with CeSn at 0.28 Å beneath it as cut"}, "method": {"name": "r²SCAN on a slab", "program": "dft"}, "notes": ["The cut breaks 12.2 Ce–Ce (3.70 to 3.88 Å), 12.2 Ce–Ni (2.93 to 3.57 Å), 12.2 Ce–Sn (3.29 to 3.38 Å) and 4.1 Ni–Sn (2.62 Å) bonds per nm², for the two new faces together.", "The slab is bare and stoichiometric. A learned potential (PET-OMat) chose its cut and starting positions, from which r²SCAN relaxed it.", "The values leave out spin–orbit coupling.", "The remaining notes are on the crystal's structure and ground state.", "A real form can lie above another if it is made at high pressure or temperature. DFT can also misrank two forms, as r²SCAN puts rutile above anatase, and hcp Co above bcc.", "r²SCAN leaves the 4f electron of trivalent Ce at the Fermi level, which can make an insulator a metal. A partly filled 4f shell has several states in r²SCAN, and a calculation can end in one that is up to 0.1 eV per atom above the lowest.", "r²SCAN can give a metal moments that are too large, or that the real one lacks, and can choose the wrong order."], "caution": "Some of these results are doubtful; see the notes after them.", "values": {"surface_energy_J_per_m2": null, "work_function_eV": null}, "structure": {"cell": {"a": 7.575, "b": 4.642, "c": 7.377}, "sites": [["Ce", "4c", 0.0264, 0.25, 0.1935], ["Ni", "4c", 0.312, 0.25, 0.9258], ["Sn", "4c", 0.1809, 0.25, 0.5973]], "relaxed_in": "r²SCAN", "starting_structure": "a measured one from the Crystallography Open Database", "slab": {"atoms": 24, "thickness_A": 10.6, "surface_cell": {"a": 4.64, "b": 10.57, "gamma": 90.0}}}, "ground_state": {"method": "r²SCAN", "program": "dft", "energy_above_hull_meV_per_atom": 27, "magnetic_order": "antiferromagnetic", "kind_of_order_is_decided_in_this_method": false}, "notes_on_the_results": {"notes": ["Those differ slightly, which adds to the error of any difference between the runs, and can by itself fail a check.", "The slab, or the cell that it's set against, may not have kept the crystal's state of spins and orbitals. So its figures are unreliable, and none is given as a value.", "The remaining notes are on the crystal's structure and ground state.", "The crystal lies 27 meV per atom above another structure of this formula, one built by analogy with a form of ThNiSn, in space group F-43m.", "The magnetic order is undecided, since the lowest states are too close to rank with confidence."], "on_the_method": {"known_error": "None applies, since it gives no value."}}, "run_times": {"this_property": ["The learned potential PET-OMat, first guess at the structure, which DFT may not use (24 atoms): 12 s on 4 vCPUs (Intel Xeon).", "The learned potential PET-OMat, screening and relaxations of candidate slabs, 3 runs (at most 96 atoms): from 84 s (1 face) to 5.0 min (13 faces) on 16 vCPUs, summing to 8.8 min.", "r²SCAN relaxation in a fixed cell, with its SCF unconverged, 3 runs (spin-polarised, cell with vacuum): from 8.9 min (24 atoms, 32 k-points) to 2.1 h (48 atoms, 24 k-points) on 16 vCPUs (AMD EPYC), summing to 3.3 h.", "r²SCAN relaxation in a fixed cell (24 atoms, 32 k-points, spin-polarised, cell with vacuum, 5 steps): 1.9 h on 32 vCPUs (Intel Xeon).", "r²SCAN relaxation in a fixed cell (48 atoms, 24 k-points, spin-polarised, cell with vacuum, 5 steps): 33 min on 16 vCPUs (AMD EPYC).", "r²SCAN single point, with its SCF unconverged (24 atoms, 72 k-points, spin-polarised, cell with vacuum): 19 min on 16 vCPUs (AMD EPYC).", "r²SCAN single point, with its SCF unconverged, 2 runs (48 atoms, 48 k-points, spin-polarised, cell with vacuum): 39 to 66 min each on 32 vCPUs (Intel Xeon).", "r²SCAN single point (24 atoms, 72 k-points, spin-polarised, cell with vacuum): 92 min on 32 vCPUs (Intel Xeon).", "r²SCAN single point (24 atoms, 504 k-points, spin-polarised): 3.0 min on 16 vCPUs (AMD EPYC).", "r²SCAN single point, out of memory (48 atoms, 48 k-points, spin-polarised, cell with vacuum): 3 s on 32 vCPUs (Intel Xeon).", "r²SCAN relaxation in a fixed cell, out of memory (48 atoms, 24 k-points, spin-polarised, cell with vacuum): 4 s on 32 vCPUs (AMD EPYC).", "Together these used 234 vCPU-hours.", "These runs were for 3 cuts of its faces together."]}}